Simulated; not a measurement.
{"formula": "K2RhH2F8", "space_group": "P2_1/c", "property": "electric field gradients and quadrupole couplings", "method": {"name": "r²SCAN", "program": "dft", "known_error": "In our tests on 74 crystals, none a known magnet or with a U, 83 quadrupole couplings lay typically 10% from the measured ones, but small ones can be far off, and in four salts with nearly degenerate d orbitals Fe's Mössbauer splittings were mostly 1.6 to 3 times too large."}, "notes": ["The gradients are for atoms at rest. Vzz is the tensor's principal value of largest size. A coupling is the size of eQVzz/h, for the isotope's tabulated quadrupole moment Q (Stone, IAEA, INDC(NDS)-0833, 2021). A site's number counts its element's sites in the structure's order.", "The gradients are those of the magnetic state, whose order, uneven filling of the orbitals or slight distortion can give a site a gradient or an asymmetry that the structure's symmetry forbids. Where it makes a site's atoms differ, the largest is given. An NQR line leaves out the hyperfine field of that order, which would split it.", "Our tests had no ²H.", "The remaining notes are on the crystal's structure and ground state.", "r²SCAN can choose the wrong magnetic order, or give one to a crystal that really has none."], "caution": "The crystal's structure or ground state is in some doubt; see the notes after the results.", "values": {"sites": {"K": {"Vzz_1e21_V_per_m2": -1.06, "asymmetry": 0.36, "Vzz_axis": "at 35° to its shortest bond (to F)", "isotope": "39K", "quadrupole_coupling_size_MHz": 1.54, "highest_NQR_line_MHz": 0.786}, "Rh": {"Vzz_1e21_V_per_m2": -19.3, "asymmetry": 0.05}, "H": {"Vzz_1e21_V_per_m2": 2.83, "asymmetry": 0.02, "isotope": "2H", "quadrupole_coupling_size_MHz": 0.196, "highest_NQR_line_MHz": 0.148}, "F1": {"Vzz_1e21_V_per_m2": 15.0, "asymmetry": 0.38}, "F2": {"Vzz_1e21_V_per_m2": 16.3, "asymmetry": 0.38}, "F3": {"Vzz_1e21_V_per_m2": 16.3, "asymmetry": 0.39}, "F4": {"Vzz_1e21_V_per_m2": 19.6, "asymmetry": 0.02}}}, "structure": {"cell": {"a": 5.293, "b": 8.042, "c": 8.538, "beta": 92.15}, "sites": [["K", "4e", 0.4232, 0.1851, 0.709], ["Rh", "2a", 0, 0, 0], ["H", "4e", 0.1405, 0.6664, 0.0545], ["F", "4e", 0.0918, 0.2336, 0.9627], ["F", "4e", 0.1766, 0.0057, 0.1977], ["F", "4e", 0.2974, 0.5685, 0.4022], ["F", "4e", 0.303, 0.6108, 0.0631]], "relaxed_in": "r²SCAN", "starting_structure": "a guess, made by putting other elements into another crystal's structure, and relaxing or resizing it with learned potentials"}, "ground_state": {"method": "r²SCAN", "program": "dft", "energy_above_hull_meV_per_atom": 0, "magnetic_order": "ferromagnetic", "kind_of_order_is_decided_in_this_method": false}, "notes_on_the_results": {"notes": ["The remaining notes are on the crystal's structure and ground state.", "The magnetic order is undecided, since the lowest states are too close to rank with confidence.", "The gap depends on the order: in r²SCAN and on the same k-points, another state, with opposed spins and no net moment, has a gap that is 0.07 eV wider.", "Without a U, the gap in r²SCAN of a compound with moments on an open d shell can be several times too narrow.", "The ground state leaves out spin–orbit coupling, which is strong on Rh, and can change or remove the moments, and with them the order and any gap."]}, "run_times": {"this_property": ["r²SCAN single point with electric field gradients (26 atoms, 128 k-points, spin-polarised): 26 s on 16 vCPUs (AMD EPYC)."]}}